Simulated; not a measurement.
{"formula": "MgAl2S4", "space_group": "Fd-3m", "property": "relaxed structure and formation energy", "method": {"name": "r²SCAN", "program": "dft", "known_error": "On compounds other than oxides and halides in our tests, it missed measured formation enthalpies by 0.06 eV per atom and volumes by 1.6% on average. Its competing phases and elements may have used any of our builds. Put on one zero, their energies agreed within 0.13 meV per atom in nine of ten, but about one magnetic run in fifty ended in another state."}, "notes": ["A learned potential took the relaxation's first steps, and DFT finished it. No distortion of lower symmetry was looked for, except any that an order of spins or orbitals brings, so the crystal may be unstable against one.", "The hull is built from a list of measured and predicted phases of these elements, in the same method. Most of those were relaxed by a learned potential and then loosely by DFT, which in a few left the potential's cell as it was.", "The formation energy is relative to hcp Mg, fcc Al and orthorhombic S₈.", "The relaxed crystal is itself among the listed phases, one from the Materials Project.", "The gap in r²SCAN is typically 20 to 30% too narrow, by our tests."], "values": {"formation_energy_eV_per_atom": -1.382, "energy_above_hull_meV_per_atom": 19, "cohesive_energy_eV_per_atom": 4.34, "band_gap_eV": 3.0, "gap_is_direct": false, "least_direct_gap_eV": 3.02, "density_g_per_cm3": 2.6, "volume_Å3_per_atom": 18.85, "magnetic_order": "none", "dimensions_of_bonding": 3, "is_polar": false, "nearest_neighbours_Å": {"Mg–S": 2.41, "Al–S": 2.43}, "neighbours": {"Mg": "4 S at 2.41 Å [MgS₄ tetrahedron]", "Al": "6 S at 2.43 Å [AlS₆ octahedron, angles 84 to 96°]", "S": "1 Mg at 2.41 Å and 3 Al at 2.43 Å"}, "shortest_distances_of_other_pairs_Å": {"Al–Al": 3.6}, "lowest_mixture_of_other_formulas": [{"formula": "Mg2Al2S5", "space_group": "P-3m1", "share_of_atoms": 0.643, "formation_energy_eV_per_atom": -1.44, "structure_is_by_analogy": true}, {"formula": "Al2S3", "space_group": "I4_1/amd", "share_of_atoms": 0.357, "formation_energy_eV_per_atom": -1.244, "structure_is_from": "the Materials Project"}], "energy_above_that_mixture_meV_per_atom": -12}, "measured": ["Measured on MgAl2S4 (Pnma): band gap 4.33 eV (single crystal, 13 K, optical absorption).", "Measured on MgAl2S4 (Pnma): optical gap 4.33 eV (at 13 K, by optical absorption, on a single crystal).", "Measured on MgAl2S4 (Pnma): volume 19.10 Å³/atom (diffraction)."], "structure": {"origin_choice": 2, "cell": {"a": 10.183}, "sites": [["Mg", "8a", 0.125, 0.125, 0.125], ["Al", "16d", 0.5, 0.5, 0.5], ["S", "32e", 0.2619, 0.2619, 0.2619]], "relaxed_in": "r²SCAN", "before_relaxation": {"source": "a calculated one from the Alexandria database", "space_group": "Fd-3m", "origin_choice": 2, "cell": {"a": 10.238}, "sites": [["Mg", "8a", 0.125, 0.125, 0.125], ["Al", "16d", 0.5, 0.5, 0.5], ["S", "32e", 0.262, 0.262, 0.262]]}}, "notes_on_the_results": {"notes": ["Through its 4 S, Mg shares corners with 12 Al. Through its 6 S, Al shares edges with 6 Al, and corners with 6 Mg.", "The crystal lies 19 meV per atom above another structure of this formula, a measured one (COD 1536643) in space group Pnma. That structure has a formation energy of −1.401 eV per atom and 19.2 Å³ per atom, and is listed with 28 atoms in its primitive cell. On its own mesh of k-points, that structure's gap is 3.5 eV in r²SCAN.", "No moments survive from a start with parallel spins.", "The band gap is indirect, from a point near k = (0.4, 0.4, 0) to Γ. The least direct gap lies at Γ. Here k is in the reciprocal axes of the conventional cell."]}, "run_times": {"relaxation_and_ground_state": ["The learned potential PET-MAD, first guess at the structure, which DFT may not use (14 atoms): 12 s on 4 vCPUs (AMD EPYC).", "r²SCAN single point, 2 runs (14 atoms): 6 s (5×5×5 k-mesh) and 8 s (4×4×4 k-mesh, spin-polarised) on 4 vCPUs (AMD EPYC).", "r²SCAN relaxation (14 atoms, 4×4×4 k-mesh, 4 steps): 9 s on 4 vCPUs (AMD EPYC).", "r²SCAN single point with band energies, 2 runs (14 atoms, 4×4×4 k-mesh): 6 s (bands at 9 k-points) and 9 s (bands at 21 k-points) on 4 vCPUs (AMD EPYC).", "Together these used 3.3 vCPU-minutes."]}}